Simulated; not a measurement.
{"formula": "SrLaCuTe2S", "space_group": "Cmcm", "property": "Seebeck coefficient against doping and temperature", "of": {"carriers": "electrons"}, "method": {"name": "Boltzmann equation at a constant relaxation time, on r²SCAN's bands with spin–orbit coupling and without rVV10", "program": "The DFT code and BoltzTraP2 26.3.1", "known_error": "In our tests on 18 doped crystals with gaps under 1 eV in r²SCAN, it missed 76 measured coefficients by 24 μV/K in the median, and nine in ten by under 100. Our checks add no k-points between the lines that a note describes, so a value can occasionally be off by several times what they show, above all where many bands cross near an edge, as in a supercell."}, "notes": ["Each mass is that of one parabolic band with as many electrons and the same conductivity or Seebeck coefficient. Those are of the electrons alone, and count the undoped crystal's own among them.", "The values without an axis are for grains of all orientations side by side.", "While one sign of carrier conducts, the coefficient depends on how the relaxation time changes with energy, and not on its length. The second set of values has scattering in proportion to the density of states, which in doped crystals missed measurements by more, nearly always falling short, and sometimes had the wrong sign.", "The highest power factor is sought among the dopings of 10¹⁷ to 10²¹ per cm³ that give the coefficient the carriers' own sign, and leave the Fermi level within 0.5 eV of the gap.", "Doping only moves the Fermi level in the static crystal's bands, which is crude at 10²¹ per cm³. Phonon drag and polarons are left out, and whether the crystal can be so doped or so heated isn't calculated.", "The remaining notes are on the crystal's structure and ground state.", "r²SCAN+rVV10 puts Cu's and Ag's filled d levels too high, so such a compound's gap is typically 0.6 to 1.1 eV too narrow, and can close.", "With spin–orbit coupling a gap in r²SCAN+rVV10 is usually too narrow, so it needn't be nearer the real one than the gap without."], "caution": "Some of these results are doubtful; see the notes after them.", "values": {"net_doping_per_cm3": [1e+18, 1e+19, 1e+20, 1e+21], "seebeck_coefficient_microvolt_per_K": {"300 K": [-428, -235, -80, null], "600 K": [-517, -321, -142, -41], "900 K": [-456, -373, -188, -60]}, "seebeck_coefficient_with_scattering_by_density_of_states_microvolt_per_K": {"300 K": [-384, -194, -52, null], "600 K": [-469, -273, -99, -11], "900 K": [-465, -320, -136, -19]}, "seebeck_coefficient_by_axis_microvolt_per_K": {"a": {"300 K": [-428, -235, -81, null], "600 K": [-519, -323, -145, -48], "900 K": [-454, -378, -194, -70]}, "b": {"300 K": [-430, -237, -79, null], "600 K": [-515, -319, -137, -19], "900 K": [-417, -364, -176, -34]}, "c": {"300 K": [-426, -233, -79, null], "600 K": [-515, -319, -141, -40], "900 K": [-516, -373, -188, -56]}}, "conductivity_over_relaxation_time_1e18_per_ohm_m_s": {"300 K": [0.05, 0.5, 4.8, null], "600 K": [0.049, 0.48, 4.7, 35], "900 K": [0.058, 0.47, 4.5, 34]}, "conductivity_over_relaxation_time_by_axis_1e18_per_ohm_m_s": {"a": {"300 K": [0.079, 0.78, 7.6, null], "600 K": [0.076, 0.76, 7.5, 64], "900 K": [0.093, 0.74, 7.3, 63]}, "b": {"300 K": [0.04, 0.4, 4.0, null], "600 K": [0.039, 0.39, 3.8, 20], "900 K": [0.047, 0.37, 3.5, 19]}, "c": {"300 K": [0.032, 0.31, 3.0, null], "600 K": [0.03, 0.3, 2.9, 22], "900 K": [0.034, 0.29, 2.7, 21]}}, "undoped_seebeck_coefficient_microvolt_per_K": {"600 K": -128, "900 K": -132}, "undoped_seebeck_coefficient_with_scattering_by_density_of_states_microvolt_per_K": {"600 K": -382, "900 K": -349}, "undoped_seebeck_coefficient_by_axis_microvolt_per_K": {"a": {"600 K": -82, "900 K": -115}, "b": {"600 K": -21, "900 K": -28}, "c": {"600 K": -499, "900 K": -384}}, "undoped_conductivity_over_relaxation_time_1e18_per_ohm_m_s": {"600 K": 0.0011, "900 K": 0.032}, "undoped_conductivity_over_relaxation_time_by_axis_1e18_per_ohm_m_s": {"a": {"600 K": 0.0017, "900 K": 0.052}, "b": {"600 K": 0.00095, "900 K": 0.028}, "c": {"600 K": 0.00049, "900 K": 0.015}}, "undoped_carriers_of_each_sign_per_cm3": {"600 K": 1.3e+16, "900 K": 4.3e+17}, "fermi_level_above_the_conduction_band_bottom_eV": {"300 K": [-0.06, 0.0, 0.12, null], "600 K": [-0.18, -0.06, 0.11, 0.5], "900 K": [-0.31, -0.14, 0.07, 0.48]}, "conductivity_mass_in_electron_masses": {"300 K": [0.56, 0.56, 0.58, null], "600 K": [0.58, 0.58, 0.6, 0.8], "900 K": [0.61, 0.61, 0.63, 0.82]}, "seebeck_mass_in_electron_masses": {"300 K": [0.6, 0.6, 0.6, null], "600 K": [0.6, 0.6, 0.61, 0.69], "900 K": [0.61, 0.61, 0.62, 0.68]}, "highest_power_factor_over_relaxation_time_1e10_W_per_m_K2_s": {"300 K": 3.5, "600 K": 9.5, "900 K": 17}, "doping_at_that_power_factor_per_cm3": {"300 K": 4e+19, "600 K": 1e+20, "900 K": 2e+20}, "seebeck_coefficient_at_that_power_factor_microvolt_per_K": {"300 K": -133, "600 K": -137, "900 K": -135}, "gap_of_these_bands_eV": 0.84}, "structure": {"cell": {"a": 4.302, "b": 14.271, "c": 10.925}, "sites": [["Sr", "4c", 0, 0.2812, 0.25], ["La", "4a", 0, 0, 0], ["Cu", "4c", 0, 0.5253, 0.25], ["Te", "8f", 0, 0.3481, 0.5747], ["S", "4c", 0, 0.9353, 0.25]], "relaxed_in": "r²SCAN+rVV10", "starting_structure": "a calculated one from the Open Quantum Materials Database"}, "ground_state": {"method": "r²SCAN+rVV10", "program": "dft", "energy_above_hull_meV_per_atom": 84, "magnetic_order": "none"}, "notes_on_the_results": {"notes": ["The undoped crystal's own electrons and holes change the coefficient by 10 μV/K or more up to 10¹⁸ per cm³ at 900 K, and the second set's often at heavier doping and lower temperature too. Those values hang on the gap, and on giving electrons and holes the same relaxation time. r²SCAN usually makes a gap too narrow. HSE06 gives these bands a gap of 1.07 eV.", "The bands have a gap of 0.84 eV, against a gap of 0.99 eV without spin–orbit coupling. r²SCAN puts empty f bands too low and filled ones too high, so these results would be unreliable if the narrow f bands of La lay near a band edge, which this calculation doesn't tell.", "Within 0.3 eV of their bottom, the conduction bands have minima at the zone-boundary point k = (0, 1, 0) (one valley). Here k is in the reciprocal axes of the conventional cell. Valleys with a barrier of under 15 meV between them count as one. Where two bands cross, the interpolation can make the crossing look like a valley.", "The sums count the calculated bands' states within 1.2 eV of the band edges, with BoltzTraP2's limit on the Fermi function's argument (fd._FD_XMAX) set to 60. For the second set, our script finds the mean squared velocity at each energy in bins of 0.005 meV, on up to eight randomly shifted k-meshes.", "BoltzTraP2 interpolated the bands from 639 k-points that symmetry leaves distinct, and misses further points near the edges by about 1 meV. The crystal's lattice planes lie up to 10.9 Å apart, so each k-point near a band edge was put on a line of 16 across the zone, at right angles to those planes. As a check, the sums were repeated with lines of half as many, and with a Fourier series that is smoother from one line to the next, each time with other random shifts. That changes the given tables of Seebeck coefficients and conductivities by 3% or less, with a coefficient's size taken as at least 86 μV/K and at most 500.", "The undoped values hang on the gap, and the coefficient above all on the assumption that electrons and holes have the same relaxation time. At 600 K they hold only for a perfect crystal, since a real one's defects can outnumber so few carriers. At 300 K so few carriers cross the gap that they aren't given.", "A null Seebeck coefficient at one doping is where the Fermi level would lie over 0.5 eV beyond the gap, which wasn't calculated."]}, "run_times": {"this_property": ["r²SCAN single point, 2 runs (12 atoms): 11 s (48 k-points) and 13 s (108 k-points) on 4 vCPUs (AMD EPYC).", "r²SCAN single point with band energies (12 atoms, 48 k-points, bands at 53 k-points): 9 s on 16 vCPUs (AMD EPYC).", "r²SCAN single point with band energies (12 atoms, 48 k-points, bands at 21 k-points): 12 s on 4 vCPUs (AMD EPYC).", "r²SCAN+SOC single point with band energies, 3 runs (12 atoms, 48 k-points): from 27 s (bands at 66 k-points) to 56 s (bands at 92 k-points) on 16 vCPUs, summing to 1.9 min.", "r²SCAN+SOC single point with band energies, 2 runs (12 atoms, 48 k-points): 2.1 min (bands at 247 k-points) and 4.8 min (bands at 246 k-points) on 16 vCPUs (Intel Xeon).", "BoltzTraP2, band interpolation and Boltzmann transport, 3 runs (12 atoms, 12 bands): from 12 s (341 irreducible k-points) to 16 s (639 irreducible k-points) on 4 vCPUs (AMD EPYC), summing to 41 s.", "BoltzTraP2, band interpolation and search for valleys (12 atoms, 12 bands, 152 irreducible k-points): 2 s on 4 vCPUs (AMD EPYC).", "Together these used 2.5 vCPU-hours."]}}